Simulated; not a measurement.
{"formula": "CaCuSi", "space_group": "I4_1md", "property": "plasma frequency and Fermi velocity", "method": {"name": "r²SCAN", "program": "The DFT code and BoltzTraP2 26.3.1", "known_error": "In our tests on 28 metals, its plasma frequencies missed the measured ones by 13% in the median and were mostly too high, most of all in the magnets Fe and FeSn, at 1.7 and 2.6 times the measured."}, "notes": ["BoltzTraP2 interpolated the bands from 525 irreducible k-points. The sums over the Fermi surface are at 300 K, without spin–orbit coupling. The plasma frequency is Drude's, unscreened. All electrons are taken to have one mean free path λ, which isn't calculated. Correlations that make electrons heavier are left out."], "caution": "The crystal's structure or ground state is in some doubt; see the notes after the results.", "values": {"plasma_frequency_eV": 4.63, "rms_fermi_velocity_1e5_m_per_s": 6.85, "resistivity_times_mean_free_path_1e-16_ohm_m2": 16.1, "lowest_plasma_frequency_eV": 4.47, "highest_plasma_frequency_eV": 4.94, "resistivity_times_mean_free_path_along_best_axis_1e-16_ohm_m2": 16.0, "resistivity_times_mean_free_path_along_worst_axis_1e-16_ohm_m2": 16.2}, "structure": {"cell": {"a": 4.133, "c": 13.874}, "sites": [["Ca", "4a", 0, 0, 0], ["Cu", "4a", 0, 0, 0.414], ["Si", "4a", 0, 0, 0.5831]], "relaxed_in": "r²SCAN", "starting_structure": "a calculated one from the Alexandria database"}, "ground_state": {"method": "r²SCAN", "program": "dft", "energy_above_hull_meV_per_atom": 11, "magnetic_order": "none"}, "notes_on_the_results": {"notes": ["The plasma frequency is 4.47 eV in the ab plane and 4.94 along c, with a root mean square of 4.63. On their own k-mesh, these sums have 0.35 states per eV and atom at the Fermi level.", "The resistivity times λ is 16.0 × 10⁻¹⁶ Ω m² in the ab plane and 16.2 along c, with a harmonic mean of 16.1.", "The remaining notes are on the crystal's structure and ground state.", "Another structure of this formula, one built by analogy with a form of CaCuSn, in space group Imm2, lies 9 meV per atom below the crystal."]}, "run_times": {"this_property": ["r²SCAN single point with band energies, 2 runs (6 atoms, 400 k-points): 22 s (bands at 87 k-points) and 30 s (bands at 161 k-points) on 4 vCPUs (Intel Xeon).", "r²SCAN single point with band energies, 3 runs (6 atoms, 400 k-points): from 10 s (bands at 320 k-points) to 17 s (bands at 525 k-points) on 16 vCPUs (Intel Xeon), summing to 41 s.", "BoltzTraP2, band interpolation and Boltzmann transport, 3 runs (6 atoms, 7 bands): from 7 s (87 irreducible k-points) to 9 s (525 irreducible k-points) on 4 vCPUs (Intel Xeon), summing to 24 s.", "Together these used 16 vCPU-minutes."]}}